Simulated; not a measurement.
{"title": "Dissociative adsorption, on bare α-quartz SiO₂(0001), closed by siloxane bridges: SiMe₃(NMe₂) dissociates at its bond to NMe₂", "sort": "dissociative adsorption", "process": "Steps of this sort occur in an inhibitor's adsorption for area-selective deposition. These molecules and this surface are one of many combinations that were calculated for comparison, and need not be a working process.", "equation": "SiMe₃(NMe₂) → SiMe₃* + NMe₂*", "notation": "A star marks what is bound to the surface. Me is methyl and NMe₂ is dimethylamido.", "surface": "bare α-quartz SiO₂(0001), closed by siloxane bridges", "molecules": ["SiMe₃(NMe₂), (dimethylamino)trimethylsilane (DMATMS)"], "series": [{"series": "on several surfaces: SiMe₃(NMe₂) dissociates at its bond to NMe₂", "what_changes": "the surface", "here": "bare α-quartz SiO₂(0001), closed by siloxane bridges"}, {"series": "on bare α-quartz SiO₂(0001), closed by siloxane bridges: a precursor of Si dissociates at its bond to NMe₂", "what_changes": "the rest of the precursor", "here": "SiMe₃(NMe₂)"}], "method": {"slab": "The slab was cut from the bulk crystal, with five planes of Si. Its lowest layers are held at the bulk's places, and their cut bonds are capped with OH. Its top was annealed with the learned potential PET-MAD-S 1.6, and r²SCAN+rVV10 then chose among several forms. The cell has r²SCAN+rVV10's own lattice constants. Its highest filled level lies at its back. For this record DFT relaxed all but the 56 held atoms of the slab's 126 (Si₃₅H₁₄O₇₇), in a periodic cell of 12.88 by 12.88 Å at 120° (1.44 nm²) that is 27.5 Å high.", "dft": "Plane-wave PAW DFT in our DFT code, with a cutoff of 540 eV (around which the plane waves fade out), the Γ point alone, Gaussian smearing of 0.01 eV and a dipole correction. Each gas is one molecule in a box, at the same cutoff. Structures were converged on r²SCAN+rVV10's own forces, to 0.03 eV/Å unless a doubt says otherwise, by our optimiser, in which a learned potential only chooses the next point. Each energy is then a single point with a search for lower electronic states, magnetic ones included. The values in HSE06-D3(BJ), rev-vdW-DF2, RPBE and ωB97M-V are such single points on r²SCAN+rVV10's structures, and not those methods' own minima or saddles. RPBE has no dispersion term, so can put a state that dispersion binds, as it does a large adsorbed molecule, far too high.", "search": "Paths were searched with the potential PET-MAD (PET-MAD-S 1.6, learned from r²SCAN without spin), with D3(BJ) added. From 2 choices of reacting atoms it relaxed 218 poses with the bonds half made, tried to climb from 34 of them to saddles, and drove the bonds from 20 other starts, and found 24 paths, repeats included. A second learned potential made 147 further searches for saddles and relaxed 200 poses of the adsorbed gas. 2 of the lowest paths were then tried in DFT. The record gives one that runs downhill from the gas if there is one, and otherwise the lowest, preferring those without side reactions. Each saddle has a negative curvature in DFT, and was followed down on both sides. A lower path, or another reaction altogether, may exist. Any barrier between the gas and the path's start wasn't searched for in DFT.", "warnings": "The optimiser's points go through the program's interface for dynamics, which can warn of a trajectory's energy whenever the search jumps to an unrelated structure. A real change of electronic state at a given structure shows against its single point, and is then listed as a doubt."}, "known_errors": ["This sort of step missed our check against measurements. Against 2 measured activation energies of water's and methanol's sticking on Si(001), with zero-point terms added, r²SCAN+rVV10 was off by 0.45 eV on average (123% of their mean size), and too low in each. On the same structures the error was 0.27 eV (74%) in HSE06-D3(BJ), 0.33 eV (92%) in rev-vdW-DF2, 0.15 eV (40%) in RPBE. An apparent activation energy of sticking is only a rough measure of the saddle's energy from the gas. No precursor was checked.", "In 97 random steps of this kind, searched with one potential, a second search with twice the tries found a path more than 0.1 eV lower, or one with no barrier, in 16, where barriers averaged 0.9 eV. Three slower ones hadn't ended, and neither search can find a mechanism that wasn't among its routes.", "On our structures, mostly of non-metals, VASP's single points repeated 133 of r²SCAN+rVV10's barriers to 0.008 eV on average (1% of their mean size), and 159 reaction energies to 0.012 eV (1%). A finer k-mesh moved such values by under 0.01 eV on average (under 1%), and by 0.17 eV at most.", "Energies are electronic ones, extrapolated to no smearing, with no zero-point, thermal or entropy terms and no spin–orbit coupling. They hold for this slab and coverage, and the slab's size wasn't varied for this case."], "doubts": ["This face is a dense and perfect network, which holds both Si atoms of an opened bridge close together. So a high energy here is probably mostly strain, and says little about an amorphous film's siloxane bridges."], "reacting_bonds": {"site_and_mechanism": "with the molecule's Si brought to an O atom bonded to two Si, and its N to a Si atom bonded to four O, across the bond between those", "bonds_to_form": ["Si127–O76", "N141–Si69"], "bonds_to_break": ["Si127–N141", "O76–Si69"]}, "outcome": "Two saddles were found on the path.", "values": [{"quantity": "barrier", "definition": "The energy of saddle 2 less that of the path's start. It's the path's largest rise from a minimum to a later saddle.", "eV": null}, {"quantity": "saddle's energy from the gas", "definition": "The energy of saddle 2 less that of the reactants apart. It's negative where the saddle lies below the gas's level.", "eV": null}, {"quantity": "reverse barrier", "definition": "The energy of saddle 2 less that of the path's end. It's the largest such rise on the way back from the path's end.", "eV": null}, {"quantity": "largest rise", "definition": "Each method's own largest rise from one state to a later one, between the reactants and the products, among the states that it calculated. In r²SCAN+rVV10 it's from the path's start to saddle 2.", "eV": null}, {"quantity": "adsorption energy", "definition": "The energy of the path's start less that of the reactants apart. It's negative where the gas binds, before it reacts. Only places near the reacting sites were searched.", "eV": {"r²SCAN+rVV10": -0.5, "HSE06-D3(BJ)": -0.6, "rev-vdW-DF2": -0.45, "RPBE": 0.37, "ωB97M-V": -0.57}, "agreement": "The slab's 4 methods with dispersion agree on the sign, and span 0.15 eV, or 30% of r²SCAN+rVV10's value. RPBE, without dispersion, has the opposite sign to r²SCAN+rVV10."}, {"quantity": "reaction energy"}], "notes": ["Where two minima follow each other on the path, the saddle between them wasn't located. They can differ in conformation or in bonding.", "No rate is given, since the barrier or the vibrations that were calculated don't support one."], "states": {"about": "All of these are r²SCAN+rVV10's, unless a key names another method. An atom's number is its place in the cell, and a bonded neighbour is any atom within about 1.3 times the sum of the covalent radii, which at a saddle can be a mere contact. Energies count from the surface before the step, with any arriving gas far away. An imaginary wavenumber is from DFT's curvature along a direction that the optimiser's model gave, so its size is a lower limit. A slab's gap and edges are those of the whole thin slab at its k-points, surface states and underside included, so they aren't the material's own. Where a molecule has no bound empty level, its LUMO is a state of its box. The dipole is the whole cell's, and is positive where its positive end is on top.", "in_order": [{"state": "the surface before the step", "is": "a minimum", "lengths_Å": {"O76–Si69": 1.6}, "bonded_neighbours_Å": {"Si69": "O76 1.60, O125 1.61, O81 1.61, O60 1.62", "O76": "Si69 1.60, Si91 1.61"}, "bader_charges_e": {"Si69": 3.35, "O76": -1.67}, "gap_eV": {"r²SCAN+rVV10": 6.53, "HSE06-D3(BJ)": 7.72}, "band_edges_from_the_vacuum_eV": {"r²SCAN+rVV10": {"highest_filled": -8.78, "lowest_empty": -2.26}, "HSE06-D3(BJ)": {"highest_filled": -9.71, "lowest_empty": -1.99}}, "dipole_e_Å": -0.36}, {"state": "the arriving gas", "is": "a molecule of SiC₅H₁₅N", "lengths_Å": {"Si127–N141": 1.73}, "bonded_neighbours_Å": {"Si127": "N141 1.73, C132 1.87, C128 1.87, C136 1.88", "N141": "C142 1.45, C140 1.45, Si127 1.73"}, "bader_charges_e": {"Si127": 3.02, "N141": -1.51}, "homo_lumo_gap_eV": {"r²SCAN+rVV10": 4.76, "HSE06-D3(BJ)": 5.13}}, {"state": "the path's start", "is": "a minimum", "energy_eV": -0.5, "lengths_Å": {"Si127–O76": 4.08, "N141–Si69": 3.41, "Si127–N141": 1.75, "O76–Si69": 1.6}, "bonded_neighbours_Å": {"Si69": "O76 1.60, O81 1.61, O125 1.61, O60 1.63", "O76": "Si69 1.60, Si91 1.61", "Si127": "N141 1.75, C128 1.87, C136 1.87, C132 1.88", "N141": "C140 1.46, C142 1.46, Si127 1.75"}, "bader_charges_e": {"Si69": 3.35, "O76": -1.68, "Si127": 3.01, "N141": -1.49, "sum over the atoms from the gas": 0.03}, "gap_eV": {"r²SCAN+rVV10": 3.04, "HSE06-D3(BJ)": 3.97}, "dipole_e_Å": -0.26}, {"state": "saddle 1", "is": "a saddle", "energy_eV": 2.64, "lengths_Å": {"Si127–O76": 1.96, "N141–Si69": 1.84, "Si127–N141": 2.55, "O76–Si69": 1.78}, "angles_deg": {"N141–Si127–O76": 70, "Si69–O76–Si127": 109, "Si127–N141–Si69": 86, "O76–Si69–N141": 93}, "imaginary_wavenumber_per_cm": 98, "bonded_neighbours_Å": {"Si69": "O125 1.64, O81 1.66, O76 1.78, O60 1.81, N141 1.84", "O76": "Si91 1.68, Si69 1.78, Si127 1.96", "Si127": "C136 1.86, C132 1.87, C128 1.88, O76 1.96", "N141": "C142 1.47, C140 1.47, Si69 1.84"}, "bader_charges_e": {"Si69": 3.31, "O76": -1.7, "N141": -1.42, "sum over the atoms from the gas": 0.11}, "gap_eV": {"r²SCAN+rVV10": 3.96, "HSE06-D3(BJ)": 4.87}, "dipole_e_Å": 0.29}, {"state": "intermediate 1", "is": "a minimum", "energy_eV": 2.61, "lengths_Å": {"Si127–O76": 1.88, "N141–Si69": 1.8, "Si127–N141": 2.89, "O76–Si69": 1.84}}, {"state": "intermediate 2", "is": "a minimum", "energy_eV": 2.61, "lengths_Å": {"Si127–O76": 1.87, "N141–Si69": 1.79, "Si127–N141": 2.95, "O76–Si69": 1.85}}, {"state": "saddle 2", "is": "a saddle", "energy_eV": 2.99, "lengths_Å": {"Si127–O76": 1.71, "N141–Si69": 1.73, "Si127–N141": 3.64, "O76–Si69": 2.66}, "angles_deg": {"N141–Si127–O76": 71, "Si69–O76–Si127": 110, "Si127–N141–Si69": 76, "O76–Si69–N141": 103}, "imaginary_wavenumber_per_cm": 52, "bonded_neighbours_Å": {"Si69": "O125 1.60, O81 1.65, O60 1.76, N141 1.73, Si88 2.55", "O76": "Si91 1.61, Si127 1.71", "Si127": "O76 1.71, C136 1.85, C132 1.87, C128 1.87", "N141": "C142 1.46, C140 1.46, Si69 1.73"}, "bader_charges_e": {"Si69": 3.26, "O76": -1.68, "Si127": 3.03, "N141": -1.5, "sum over the atoms from the gas": 0.15}, "gap_eV": {"r²SCAN+rVV10": 3.9, "HSE06-D3(BJ)": 4.85}, "dipole_e_Å": 0.14}, {"state": "the path's end", "is": "a minimum", "lengths_Å": {"Si127–O76": 1.67, "N141–Si69": 1.72, "Si127–N141": 4.13, "O76–Si69": 3.15}, "bonded_neighbours_Å": {"Si69": "O125 1.59, O81 1.64, O60 1.73, N141 1.72, Si88 2.54", "O76": "Si91 1.59, Si127 1.67", "Si127": "O76 1.67, C136 1.86, C132 1.86, C128 1.87", "N141": "C140 1.46, C142 1.46, Si69 1.72"}, "bader_charges_e": {"Si69": 3.27, "O76": -1.68, "Si127": 3.05, "N141": -1.53, "sum over the atoms from the gas": 0.13}, "gap_eV": {"r²SCAN+rVV10": 3.96, "HSE06-D3(BJ)": 4.94}, "dipole_e_Å": 0.12}]}, "structures": {"about": "Positions in Å of the reacting groups and the atoms that hold them, with the vacuum along +z. The slab is periodic in its plane, so two bonded atoms may be printed a cell apart. The minima and saddles are r²SCAN+rVV10's.", "the path's start": "O60 6.77 5.02 11.71; Si69 6.90 5.10 13.33; O76 7.94 6.25 13.70; O81 5.43 5.40 13.91; Si88 4.17 4.62 13.27; Si91 7.86 7.80 13.29; O125 7.42 3.67 13.84; Si127 8.26 4.78 17.49; C128 9.64 5.77 16.73; H129 9.66 5.66 15.65; H130 9.56 6.84 16.95; H131 10.61 5.43 17.12; C132 8.23 5.11 19.34; H133 9.16 4.80 19.81; H134 7.42 4.56 19.83; H135 8.09 6.17 19.55; C136 8.52 2.94 17.22; H137 7.89 2.35 17.88; H138 9.55 2.67 17.42; H139 8.28 2.65 16.19; C140 5.61 4.37 16.96; N141 6.75 5.23 16.74; C142 6.37 6.64 16.85; H143 5.86 3.33 16.73; H144 4.78 4.66 16.31; H145 5.23 4.41 18.00; H146 7.23 7.28 16.68; H147 5.95 6.88 17.83; H148 5.62 6.88 16.09", "saddle 1": "O60 6.59 4.94 12.04; Si69 6.49 4.96 13.85; O76 7.66 6.24 14.26; O81 5.06 5.78 13.65; Si88 3.94 4.81 13.03; Si91 7.74 7.69 13.40; O125 7.41 3.60 13.84; Si127 8.01 6.19 16.19; C128 9.46 7.36 16.40; H129 10.37 7.08 15.89; H130 9.25 8.41 16.24; H131 9.64 7.23 17.48; C132 6.73 7.14 17.16; H133 7.26 7.89 17.75; H134 6.13 6.53 17.83; H135 6.04 7.68 16.50; C136 8.79 4.61 16.79; H137 8.23 4.20 17.64; H138 9.81 4.83 17.11; H139 8.84 3.83 16.04; C140 6.18 3.28 16.17; N141 6.07 4.64 15.62; C142 4.80 5.15 16.16; H143 7.08 2.77 15.87; H144 5.32 2.67 15.86; H145 6.15 3.33 17.27; H146 4.62 6.18 15.88; H147 4.81 5.07 17.25; H148 3.95 4.55 15.81", "saddle 2": "O60 6.36 4.41 12.14; Si69 6.29 4.53 13.89; O76 7.97 6.51 14.49; O81 5.15 5.71 13.76; Si88 3.93 4.92 13.03; Si91 7.88 7.79 13.52; O125 7.79 3.99 14.01; Si127 8.24 6.56 16.18; C128 9.25 8.04 16.68; H129 10.26 8.03 16.28; H130 8.79 8.99 16.43; H131 9.33 7.99 17.77; C132 6.57 6.72 17.00; H133 6.54 7.62 17.61; H134 6.35 5.87 17.64; H135 5.77 6.79 16.26; C136 9.20 5.06 16.68; H137 9.34 5.09 17.76; H138 10.19 5.08 16.21; H139 8.73 4.12 16.42; C140 6.47 2.83 16.15; N141 5.83 3.93 15.44; C142 4.57 4.21 16.11; H143 7.40 2.53 15.69; H144 5.80 1.96 16.19; H145 6.68 3.13 17.19; H146 4.09 5.11 15.74; H147 4.75 4.35 17.18; H148 3.86 3.37 16.01", "the path's end": "O60 6.28 4.18 12.12; Si69 6.28 4.36 13.84; O76 8.22 6.70 14.65; O81 5.21 5.60 13.83; Si88 3.93 4.93 13.07; Si91 8.00 7.86 13.59; O125 7.87 4.34 13.92; Si127 8.50 6.68 16.30; C128 9.29 8.28 16.84; H129 10.29 8.42 16.41; H130 8.69 9.15 16.58; H131 9.40 8.26 17.93; C132 6.84 6.50 17.11; H133 6.93 6.47 18.20; H134 6.34 5.59 16.78; H135 6.20 7.35 16.85; C136 9.65 5.28 16.70; H137 9.81 5.24 17.79; H138 10.62 5.42 16.22; H139 9.26 4.31 16.38; C140 6.88 2.75 16.09; N141 5.95 3.58 15.33; C142 4.70 3.65 16.06; H143 7.83 2.62 15.58; H144 6.46 1.76 16.28; H145 7.09 3.22 17.06; H146 4.05 4.45 15.72; H147 4.92 3.84 17.12; H148 4.14 2.70 16.02"}, "run_times": ["search for the step's paths with the learned potential PET-MAD and D3(BJ) (148 atoms): 4,947 s on 16 vCPUs (Intel Xeon).", "first guesses at the step's saddles with the learned potential PET-MAD and D3(BJ) (148 atoms): 348 s on 16 vCPUs (Intel Xeon).", "searches for saddles and their ends with a learned potential, and not DFT, 3 runs (148 atoms): 26 to 400 s each on one shared H100.", "turning groups about their bonds, with no energies: 3 s on 4 vCPUs (AMD EPYC).", "relaxations with a learned potential, and not DFT, 2 runs (148 atoms): 21 to 79 s each on one shared H100.", "checks of the proposed structures with the learned potential PET-MAD and D3(BJ) (148 atoms): 250 s on 8 vCPUs (AMD EPYC).", "r²SCAN+rVV10 relaxation in our DFT code, with the learned potential PET-MAD choosing the steps, 4 runs (126 to 148 atoms): 65 to 95 s each on 16 vCPUs (AMD EPYC).", "r²SCAN+rVV10 single point in our DFT code, with a search for lower electronic states, 10 runs (126 to 148 atoms): 65 to 106 s each on 16 vCPUs (AMD EPYC).", "r²SCAN+rVV10 relaxation of a molecule in our DFT code, with the learned potential PET-MAD choosing the steps (22 atoms): 37 s on 8 vCPUs (AMD EPYC).", "r²SCAN+rVV10 single point of a molecule in our DFT code, with a search for lower electronic states (22 atoms): 52 s on 8 vCPUs (AMD EPYC).", "r²SCAN+rVV10 search for saddles and their ends in our DFT code, with the learned potential PET-MAD choosing the steps (148 atoms): 896 s on 16 vCPUs (AMD EPYC).", "search for the lowest product with the learned potential PET-MAD and D3(BJ) (148 atoms): 723 s on 16 vCPUs (AMD EPYC).", "rev-vdW-DF2 single point of a molecule in our DFT code, with a search for lower electronic states (22 atoms): 30 s on 8 vCPUs (AMD EPYC).", "RPBE single point of a molecule in our DFT code, with a search for lower electronic states (22 atoms): 18 s on 8 vCPUs (AMD EPYC).", "HSE06-D3(BJ) single point of a molecule in our DFT code, with a search for lower electronic states (22 atoms): 15 s on one H200.", "ωB97M-V single point of a molecule in our DFT code, with a search for lower electronic states (22 atoms): 19 s on one H200.", "rev-vdW-DF2 single point in our DFT code, with a search for lower electronic states (126 atoms): 62 s on 16 vCPUs (AMD EPYC).", "RPBE single point in our DFT code, with a search for lower electronic states (126 atoms): 35 s on 16 vCPUs (AMD EPYC).", "HSE06-D3(BJ) single point in our DFT code, with a search for lower electronic states (126 atoms): 20 s on one H200.", "ωB97M-V single point in our DFT code, with a search for lower electronic states (126 atoms): 36 s on one H200.", "rev-vdW-DF2 single points on 4 structures in our DFT code, with a search for lower electronic states (148 atoms): 231 s on 16 vCPUs (AMD EPYC).", "RPBE single points on 4 structures in our DFT code, with a search for lower electronic states (148 atoms): 152 s on 16 vCPUs (AMD EPYC).", "HSE06-D3(BJ) single points on 4 structures in our DFT code, with a search for lower electronic states (148 atoms): 69 s on one H200.", "ωB97M-V single points on 4 structures in our DFT code, with a search for lower electronic states (148 atoms): 114 s on one H200.", "r²SCAN+rVV10 force constants by finite differences in our DFT code, 5 runs (126 to 148 atoms): 335 to 964 s each on 16 vCPUs (AMD EPYC).", "r²SCAN+rVV10 force constants by finite differences in our DFT code (22 atoms): 278 s on 8 vCPUs (AMD EPYC)."]}